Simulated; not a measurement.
{"formula": "LiLuSe2", "space_group": "R-3m", "property": "spin–orbit splittings at the band edges", "method": {"name": "r²SCAN with spin–orbit coupling", "program": "dft", "known_error": "In our tests on 11 semiconductors with no atom heavier than tellurium, r²SCAN's split-off energies were typically 5% under the measured ones (in Carrier and Wei, arXiv:cond-mat/0403409), while its gaps are usually too narrow, and its spin splittings have had only one test against measurement (Sakano et al., arXiv:1205.3005)."}, "notes": ["The bands, and so the gap, were made self-consistent with spin–orbit coupling, with no atom moved.", "The crystal has an inversion, which with time reversal keeps every level twofold, so no band's spins are split.", "Coordinates of k are in the reciprocal axes of the conventional cell.", "The remaining notes are on the crystal's structure and ground state.", "The gap in r²SCAN is typically 20 to 30% too narrow, by our tests."], "caution": "The crystal's structure or ground state is in some doubt; see the notes after the results.", "structure": {"cell": {"a": 3.98, "c": 19.406}, "sites": [["Li", "3a", 0, 0, 0], ["Lu", "3b", 0, 0, 0.5], ["Se", "6c", 0, 0, 0.2492]], "relaxed_in": "r²SCAN", "starting_structure": "a calculated one, made by putting other elements into a structure from the Materials Project or the Crystallography Open Database and relaxing it with the learned potential PET-OMat"}, "values": {"r²SCAN_gap_without_the_coupling_eV": 2.09, "r²SCAN_gap_with_the_coupling_eV": 1.96, "valence_top_at": "Γ", "conduction_bottom_at": "zone-boundary point k = (0, 0.5, 1)", "valence_spin_splitting_meV": 0, "valence_spin_splitting_coefficient_α_eV_Å": 0, "conduction_spin_splitting_meV": 0, "conduction_spin_splitting_coefficient_α_eV_Å": 0}, "ground_state": {"method": "r²SCAN", "program": "dft", "energy_above_hull_meV_per_atom": 0, "magnetic_order": "none"}, "notes_on_the_results": {"notes": ["Without the coupling, neither edge is a threefold level that lies clear of the other bands, so no split-off energy is given.", "The remaining notes are on the crystal's structure and ground state.", "Learned potentials relaxed some other structures of this formula and put them higher, and DFT didn't calculate them, so one may still be lower."]}, "run_times": {"this_property": ["r²SCAN+SOC single point with band energies (4 atoms, 108 k-points, with a search for the band edges over many further k-points): 4 s on 16 vCPUs (AMD EPYC)."]}}